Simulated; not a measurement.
{"material": "HfPd₃ on ZnS(110)", "family": "metallic compounds on III–V and II–VI semiconductors", "design": {"semiconductor": "ZnS", "face": "(110)", "contact": "HfPd3"}, "name": "HfPd₃ on ZnS(110)", "semiconductor": "ZnS", "semiconductor_face": "(110)", "contact": "HfPd3", "contact_structure": "relaxed from COD 1523506", "contact_space_group": "P6_3/mmc", "spin": "none, so any magnetic order is left out", "terminating_element": null, "segregated_element": null, "method": "Periodic cells of alternating semiconductor and contact, each with two interfaces and its own orientation of the contact, which takes the strain. The learned potential PET-MAD chose each cell's endings and arrangement. Our DFT code then relaxed all but the semiconductor's middle in r²SCAN (PAW, 480 eV). A barrier joins r²SCAN's Fermi level to the bulk's HSE06 band edges through the electrostatic potential in that middle, with spin–orbit coupling in the valence edge. It and the interface energy are means of the cell's two interfaces. The interface energy is against the bulk semiconductor and the strained contact, whose strain energy is the learned potential's, at the chemical potentials given, which are in the middle of any range that is left free, and against the pure element for any added atoms. That with no reservoir has each cell at the potentials that favour it least, of those that the two crystals allow. A relaxation has settled once its forces are under 0.12 eV/Å and the next step promises under 0.03 eV, or once they are under 0.35 eV/Å and two steps have gained under 0.03 eV.", "check_against_measurements": {"summary": "This method failed its comparison with measurements on such contacts. Against 47 published barriers of cleanly laid contacts on III–V crystals, nearly all pure metals and two on an antimony-covered face, it was 0.30 eV off (root mean square), and 0.19 eV too low on average. The difference between two contacts on one crystal was 0.22 eV off, which is worse than the 0.17 eV of predicting none, though the difference between two semiconductors under one metal did beat that. These compounds, the ordered alloys and interface energies are unchecked. So these values are this method's, and aren't known to be a real contact's.", "properties": {}}, "notes": ["every interface is clean and at 0 K; the search lets the outer 3 to 4 Å of each crystal mix, which for a reactive metal can take up most or all of the contact, as that may be only 11 Å thick", "the search is short and can miss the lowest arrangement, and the barriers have no image lowering or band bending", "the k-mesh is shifted to leave out the zone's centre, so states at a band's very edge aren't sampled; a negative barrier means that the Fermi level lies in the band, and its size is rough", "VASP supplied the band edges' small steps from the k-mesh to the true extrema, and the spin–orbit shift", "the comparison with measurements above has no II–VI crystal; in a separate one, electron barriers on ZnS, ZnTe and CdTe were nearly 0.4 eV too low"], "caution": "Some of these results are doubtful; see the notes after them.", "electron_barrier_eV": 1.53, "hole_barrier_eV": 1.83, "hse06_band_gap_eV": 3.36, "interface_energy_J_per_m2": 1.27, "interface_energy_with_no_reservoir_J_per_m2": 1.6, "values_are": "means over the cells", "cells_without_a_result": 0, "barrier_standard_error_eV": 0.1, "barrier_standard_error_is": "from the 0.14 eV by which such a contact's cells usually scatter", "chemical_potentials_against_the_elements_eV": {"Zn": -0.98, "S": -0.98, "Hf": -1.78, "Pd": -0.59}, "cells": [{"contact_face": "(10-10)", "contact_strains_percent": [3.2, -4.1], "area_angstrom2": 102.6, "formula": "Hf20Pd60S65Zn63", "electron_barrier_eV": 1.56, "hole_barrier_eV": 1.8, "interface_energy_J_per_m2": 1.21, "k_mesh": [6, 2, 1], "largest_force_eV_per_angstrom": 0.081, "relaxation_settled": true, "thickest_mixed_layer_angstrom": 0.0, "contact_atoms": 80, "contact_atoms_over_3.6_angstrom_from_the_semiconductors": 50, "structure_from_the_learned_potential": {"lattice_angstrom": [[0.0, 5.388, 0.0], [-19.049, 0.0, 0.0], [2.571, 0.005, 37.547]], "species": ["Pd", "Pd", "Pd", "Pd", "Pd", "Pd", "Pd", "Pd", "Pd", "Pd", "Hf", "Hf", "Pd", "Pd", "Pd", "Pd", "Pd", "Pd", "Pd", "Pd", "Hf", "Hf", "Hf", "Hf", "Pd", "Pd", "Pd", "Pd", "S", "Zn", "Zn", "S", "Zn", "Zn", "S", "S", "S", "S", "S", "S", "Zn", "S", "S", "Zn", "Zn", "Zn", "Zn", "Zn", "Zn", "Zn", "Zn", "Zn", "S", "S", "S", "S", "S", "S", "S", "S", "S", "S", "Zn", "Zn", "Zn", "Zn", "Zn", "S", "S", "S", "S", "S", "Zn", "Zn", "Zn", "Zn", "Zn", "S", "S", "S", "S", "S", "Zn", "Zn", "Zn", "Zn", "Zn", "S", "S", "S", "S", "S", "Zn", "Zn", "Zn", "Zn", "Zn", "S", "S", "S", "S", "S", "Zn", "Zn", "Zn", "Zn", "Zn", "S", "S", "S", "S", "S", "Zn", "Zn", "Zn", "Zn", "Zn", "S", "S", "S", "S", "S", "Zn", "Zn", "Zn", "Zn", "Zn", "S", "S", "S", "S", "S", "Zn", "Zn", "Zn", "Zn", "Zn", "Zn", "Zn", "Zn", "Zn", "S", "S", "Zn", "S", "S", "S", "S", "S", "S", "Zn", "Zn", "S", "Zn", "Zn", "S", "Pd", "Pd", "Pd", "Pd", "Hf", "Hf", "Hf", "Hf", "Pd", "Pd", "Pd", "Pd", "Pd", "Pd", "Pd", "Pd", "Hf", "Hf", "Pd", "Pd", "Pd", "Pd", "Pd", "Pd", "Pd", "Pd", "Pd", "Pd", "Pd", "Pd", "Hf", "Hf", "Pd", "Pd", "Pd", "Pd", "Pd", "Pd", "Hf", "Hf", "Hf", "Hf", "Pd", "Pd", "Pd", "Pd", "Pd", "Pd", "Hf", "Hf", "Pd", "Pd"], "cartesian_positions_angstrom": [[-2.258, 0.419, -16.386], [-2.261, 3.136, -16.376], [-7.028, 0.41, -16.333], [-11.738, 0.424, -16.3], [-16.513, 0.432, -16.337], [-16.509, 3.129, -16.325], [-11.752, 3.127, -16.283], [-7.009, 3.125, -16.311], [-14.122, 4.481, -15.568], [-4.628, 4.478, -15.571], [-4.665, 1.749, -15.501], [-14.134, 1.755, -15.454], [-18.914, 0.476, -14.767], [-18.919, 3.112, -14.752], [-9.369, 3.089, -14.651], [-9.374, 0.44, -14.623], [-2.246, 1.777, -14.046], [-16.479, 1.778, -13.925], [-7.031, 1.737, -13.89], [-11.713, 1.76, -13.855], [-16.572, 4.496, -13.839], [-11.679, 4.473, -13.763], [-7.069, 4.459, -13.763], [-2.22, 4.511, -13.731], [-4.656, 3.126, -13.181], [-14.08, 3.135, -13.151], [-13.993, 0.457, -13.025], [-4.681, 0.449, -13.033], [-18.904, 4.511, -12.736], [-9.439, 2.482, -12.068], [-2.709, 1.987, -11.646], [-15.453, 4.429, -11.658], [-6.201, 2.084, -11.497], [-12.598, 2.103, -11.438], [-3.357, 4.353, -11.446], [-7.606, 3.998, -11.344], [-11.251, 4.035, -11.326], [-9.494, 1.391, -9.716], [-17.15, 1.515, -9.692], [-1.922, 1.415, -9.526], [-15.34, 5.497, -9.536], [-13.291, 1.27, -9.443], [-5.727, 1.258, -9.425], [-7.695, 5.366, -9.454], [-11.326, 5.396, -9.421], [-3.777, 5.4, -9.382], [-18.964, 0.341, -9.206], [-9.526, 2.634, -7.72], [-17.102, 2.684, -7.709], [-13.329, 2.725, -7.623], [-5.758, 2.692, -7.591], [-1.906, 2.756, -7.603], [-15.236, 4.077, -7.67], [-19.036, 4.069, -7.638], [-7.652, 4.016, -7.587], [-11.396, 4.016, -7.584], [-3.833, 4.021, -7.567], [-13.34, 1.355, -5.72], [-9.529, 1.356, -5.744], [-5.725, 1.337, -5.699], [-1.888, 1.357, -5.733], [-17.139, 1.378, -5.747], [-11.429, 0.009, -5.702], [-7.646, -0.001, -5.701], [-3.806, 0.024, -5.684], [0.03, 0.013, -5.695], [-15.244, 0.0, -5.728], [-11.43, 4.041, -3.81], [-7.62, 4.041, -3.81], [-3.81, 4.041, -3.81], [0.0, 4.041, -3.81], [-15.24, 4.041, -3.81], [-9.525, 2.694, -3.81], [-5.715, 2.694, -3.81], [-1.905, 2.694, -3.81], [-17.144, 2.694, -3.81], [-13.335, 2.694, -3.81], [-9.525, 1.347, -1.905], [-5.715, 1.347, -1.905], [-1.905, 1.347, -1.905], [-17.144, 1.347, -1.905], [-13.335, 1.347, -1.905], [-7.62, 0.0, -1.905], [-3.81, 0.0, -1.905], [0.0, 0.0, -1.905], [-15.24, 0.0, -1.905], [-11.43, 0.0, -1.905], [-7.62, 4.041, 0.0], [-3.81, 4.041, 0.0], [0.0, 4.041, 0.0], [-15.24, 4.041, 0.0], [-11.43, 4.041, 0.0], [-5.715, 2.694, 0.0], [-1.905, 2.694, 0.0], [-17.144, 2.694, 0.0], [-13.335, 2.694, 0.0], [-9.525, 2.694, 0.0], [-5.715, 1.347, 1.905], [-1.905, 1.347, 1.905], [-17.144, 1.347, 1.905], [-13.335, 1.347, 1.905], [-9.525, 1.347, 1.905], [-3.81, 0.0, 1.905], [0.0, 0.0, 1.905], [-15.24, 0.0, 1.905], [-11.43, 0.0, 1.905], [-7.62, 0.0, 1.905], [-3.81, 4.041, 3.81], [0.0, 4.041, 3.81], [-15.24, 4.041, 3.81], [-11.43, 4.041, 3.81], [-7.62, 4.041, 3.81], [-1.905, 2.694, 3.81], [-17.144, 2.694, 3.81], [-13.335, 2.694, 3.81], [-9.525, 2.694, 3.81], [-5.715, 2.694, 3.81], [-1.9, 1.355, 5.744], [-17.138, 1.353, 5.719], [-13.34, 1.376, 5.746], [-9.54, 1.355, 5.732], [-5.703, 1.335, 5.697], [0.0, 0.007, 5.704], [-15.234, -0.002, 5.731], [-11.458, 0.012, 5.697], [-7.621, 0.022, 5.685], [-3.782, -0.003, 5.703], [-7.594, 4.017, 7.565], [-0.034, 4.012, 7.584], [-3.777, 4.011, 7.588], [-11.443, 4.065, 7.638], [-15.243, 4.072, 7.671], [-9.52, 2.754, 7.601], [-5.671, 2.688, 7.59], [-17.151, 2.72, 7.622], [-13.378, 2.679, 7.712], [-1.904, 2.628, 7.722], [-11.514, 0.341, 9.201], [-7.648, 5.393, 9.384], [-0.102, 5.386, 9.426], [-3.73, 5.358, 9.458], [-5.699, 1.25, 9.421], [-17.187, 1.262, 9.44], [-15.14, 5.488, 9.54], [-9.503, 1.41, 9.522], [-13.331, 1.509, 9.693], [-1.932, 1.385, 9.719], [-0.178, 4.024, 11.329], [-3.82, 3.988, 11.346], [-8.078, 4.355, 11.449], [-17.877, 2.098, 11.434], [-5.233, 2.078, 11.492], [-15.028, 4.426, 11.659], [-8.721, 1.982, 11.645], [-1.99, 2.467, 12.069], [-11.578, 4.516, 12.734], [-6.752, 0.451, 13.032], [-16.484, 0.46, 13.025], [-16.404, 3.139, 13.151], [-6.778, 3.127, 13.177], [-9.215, 4.514, 13.735], [-4.359, 4.463, 13.759], [-18.804, 4.476, 13.767], [-13.911, 4.498, 13.843], [-18.774, 1.763, 13.849], [-4.408, 1.742, 13.888], [-14.013, 1.778, 13.918], [-9.191, 1.779, 14.044], [-2.062, 0.444, 14.622], [-2.066, 3.091, 14.65], [-11.569, 3.114, 14.748], [-11.574, 0.477, 14.765], [-16.36, 1.761, 15.461], [-6.78, 1.752, 15.505], [-6.809, 4.481, 15.569], [-16.365, 4.488, 15.567], [-4.428, 3.128, 16.306], [-13.975, 3.131, 16.324], [-18.737, 3.135, 16.284], [-13.972, 0.439, 16.336], [-18.752, 0.429, 16.303], [-4.411, 0.417, 16.331], [-9.18, 3.141, 16.377], [-9.183, 0.421, 16.387], [-2.056, 1.785, 17.101], [-11.575, 1.79, 17.132], [-2.056, 4.479, 17.074], [-11.573, 4.476, 17.132], [-16.347, 3.139, 17.946], [-6.805, 3.136, 17.974], [-16.349, 0.43, 17.958], [-6.802, 0.418, 17.986], [-18.734, 4.472, 18.727], [-9.181, 4.472, 18.817], [-13.956, 1.787, 18.773], [-4.431, 1.775, 18.77], [-18.725, 1.784, 18.745], [-9.188, 1.783, 18.803], [-13.959, 4.477, 18.776], [-4.434, 4.462, 18.775], [-2.061, 0.418, 19.561], [-11.562, 0.429, 19.589], [-2.062, 3.136, 19.575], [-11.568, 3.138, 19.602], [-16.35, 4.477, 20.418], [-6.818, 4.479, 20.475], [-16.34, 1.791, 20.414], [-6.81, 1.785, 20.446]]}, "structure_relaxed_in_r2scan": {"lattice_angstrom": [[0.0, 5.388, 0.0], [-19.049, 0.0, 0.0], [2.565, 0.008, 37.547]], "species": ["Pd", "Pd", "Pd", "Pd", "Pd", "Pd", "Pd", "Pd", "Pd", "Pd", "Hf", "Hf", "Pd", "Pd", "Pd", "Pd", "Pd", "Pd", "Pd", "Pd", "Hf", "Hf", "Hf", "Hf", "Pd", "Pd", "Pd", "Pd", "S", "Zn", "Zn", "S", "Zn", "Zn", "S", "S", "S", "S", "S", "S", "Zn", "S", "S", "Zn", "Zn", "Zn", "Zn", "Zn", "Zn", "Zn", "Zn", "Zn", "S", "S", "S", "S", "S", "S", "S", "S", "S", "S", "Zn", "Zn", "Zn", "Zn", "Zn", "S", "S", "S", "S", "S", "Zn", "Zn", "Zn", "Zn", "Zn", "S", "S", "S", "S", "S", "Zn", "Zn", "Zn", "Zn", "Zn", "S", "S", "S", "S", "S", "Zn", "Zn", "Zn", "Zn", "Zn", "S", "S", "S", "S", "S", "Zn", "Zn", "Zn", "Zn", "Zn", "S", "S", "S", "S", "S", "Zn", "Zn", "Zn", "Zn", "Zn", "S", "S", "S", "S", "S", "Zn", "Zn", "Zn", "Zn", "Zn", "S", "S", "S", "S", "S", "Zn", "Zn", "Zn", "Zn", "Zn", "Zn", "Zn", "Zn", "Zn", "S", "S", "Zn", "S", "S", "S", "S", "S", "S", "Zn", "Zn", "S", "Zn", "Zn", "S", "Pd", "Pd", "Pd", "Pd", "Hf", "Hf", "Hf", "Hf", "Pd", "Pd", "Pd", "Pd", "Pd", "Pd", "Pd", "Pd", "Hf", "Hf", "Pd", "Pd", "Pd", "Pd", "Pd", "Pd", "Pd", "Pd", "Pd", "Pd", "Pd", "Pd", "Hf", "Hf", "Pd", "Pd", "Pd", "Pd", "Pd", "Pd", "Hf", "Hf", "Hf", "Hf", "Pd", "Pd", "Pd", "Pd", "Pd", "Pd", "Hf", "Hf", "Pd", "Pd"], "cartesian_positions_angstrom": [[-2.233, 0.421, -16.376], [-2.235, 3.134, -16.367], [-7.002, 0.407, -16.338], [-11.735, 0.416, -16.317], [-16.514, 0.43, -16.339], [-16.512, 3.125, -16.333], [-11.742, 3.13, -16.3], [-6.992, 3.121, -16.315], [-14.14, 4.474, -15.557], [-4.598, 4.472, -15.568], [-4.657, 1.747, -15.485], [-14.065, 1.758, -15.455], [-18.898, 0.473, -14.757], [-18.903, 3.103, -14.749], [-9.366, 3.069, -14.673], [-9.369, 0.439, -14.652], [-2.263, 1.777, -14.033], [-16.402, 1.774, -13.95], [-6.999, 1.722, -13.905], [-11.724, 1.746, -13.865], [-16.599, 4.483, -13.871], [-11.63, 4.468, -13.752], [-7.128, 4.448, -13.739], [-2.225, 4.504, -13.781], [-4.67, 3.123, -13.167], [-14.054, 3.147, -13.131], [-13.96, 0.446, -13.019], [-4.708, 0.435, -13.009], [-18.932, 4.495, -12.761], [-9.458, 2.529, -12.123], [-2.804, 1.958, -11.634], [-15.472, 4.462, -11.694], [-6.222, 2.065, -11.501], [-12.572, 2.061, -11.453], [-3.324, 4.364, -11.465], [-7.625, 3.982, -11.305], [-11.261, 4.028, -11.29], [-9.498, 1.4, -9.682], [-17.149, 1.513, -9.697], [-1.926, 1.417, -9.533], [-15.332, 5.5, -9.549], [-13.287, 1.273, -9.431], [-5.736, 1.26, -9.411], [-7.712, 5.363, -9.448], [-11.317, 5.388, -9.413], [-3.785, 5.391, -9.391], [-18.964, 0.338, -9.209], [-9.526, 2.632, -7.709], [-17.099, 2.677, -7.714], [-13.326, 2.728, -7.623], [-5.764, 2.693, -7.587], [-1.914, 2.757, -7.613], [-15.238, 4.072, -7.678], [-19.037, 4.064, -7.643], [-7.652, 4.016, -7.573], [-11.395, 4.014, -7.567], [-3.838, 4.021, -7.566], [-13.342, 1.354, -5.714], [-9.528, 1.352, -5.731], [-5.724, 1.337, -5.693], [-1.891, 1.358, -5.733], [-17.139, 1.373, -5.743], [-11.43, 0.011, -5.702], [-7.645, 0.0, -5.7], [-3.808, 0.026, -5.687], [0.026, 0.01, -5.702], [-15.242, -0.004, -5.737], [-11.43, 4.041, -3.81], [-7.62, 4.041, -3.81], [-3.81, 4.041, -3.81], [0.0, 4.041, -3.81], [-15.24, 4.041, -3.81], [-9.525, 2.694, -3.81], [-5.715, 2.694, -3.81], [-1.905, 2.694, -3.81], [-17.144, 2.694, -3.81], [-13.335, 2.694, -3.81], [-9.525, 1.347, -1.905], [-5.715, 1.347, -1.905], [-1.905, 1.347, -1.905], [-17.144, 1.347, -1.905], [-13.335, 1.347, -1.905], [-7.62, 0.0, -1.905], [-3.81, 0.0, -1.905], [0.0, 0.0, -1.905], [-15.24, 0.0, -1.905], [-11.43, 0.0, -1.905], [-7.62, 4.041, 0.0], [-3.81, 4.041, 0.0], [0.0, 4.041, 0.0], [-15.24, 4.041, 0.0], [-11.43, 4.041, 0.0], [-5.715, 2.694, 0.0], [-1.905, 2.694, 0.0], [-17.144, 2.694, 0.0], [-13.335, 2.694, 0.0], [-9.525, 2.694, 0.0], [-5.715, 1.347, 1.905], [-1.905, 1.347, 1.905], [-17.144, 1.347, 1.905], [-13.335, 1.347, 1.905], [-9.525, 1.347, 1.905], [-3.81, 0.0, 1.905], [0.0, 0.0, 1.905], [-15.24, 0.0, 1.905], [-11.43, 0.0, 1.905], [-7.62, 0.0, 1.905], [-3.81, 4.041, 3.81], [0.0, 4.041, 3.81], [-15.24, 4.041, 3.81], [-11.43, 4.041, 3.81], [-7.62, 4.041, 3.81], [-1.905, 2.694, 3.81], [-17.144, 2.694, 3.81], [-13.335, 2.694, 3.81], [-9.525, 2.694, 3.81], [-5.715, 2.694, 3.81], [-1.9, 1.351, 5.73], [-17.135, 1.354, 5.713], [-13.338, 1.373, 5.743], [-9.537, 1.357, 5.732], [-5.703, 1.336, 5.692], [0.002, 0.011, 5.702], [-15.235, -0.004, 5.737], [-11.454, 0.009, 5.703], [-7.62, 0.026, 5.687], [-3.782, -0.0, 5.7], [-7.588, 4.02, 7.565], [-0.031, 4.012, 7.566], [-3.774, 4.016, 7.573], [-11.439, 4.063, 7.643], [-15.238, 4.071, 7.678], [-9.512, 2.757, 7.611], [-5.662, 2.692, 7.587], [-17.149, 2.727, 7.622], [-13.376, 2.676, 7.713], [-1.9, 2.631, 7.709], [-11.51, 0.338, 9.208], [-7.64, 5.391, 9.389], [-0.108, 5.387, 9.412], [-3.712, 5.361, 9.448], [-5.688, 1.258, 9.41], [-17.187, 1.272, 9.43], [-15.142, 5.5, 9.548], [-9.499, 1.417, 9.53], [-13.325, 1.512, 9.696], [-1.926, 1.4, 9.681], [-0.164, 4.029, 11.288], [-3.798, 3.98, 11.304], [-8.104, 4.368, 11.464], [-17.904, 2.061, 11.451], [-5.205, 2.067, 11.5], [-15.005, 4.464, 11.693], [-8.619, 1.959, 11.632], [-1.966, 2.525, 12.124], [-11.545, 4.501, 12.76], [-6.718, 0.44, 13.008], [-16.515, 0.451, 13.017], [-16.424, 3.152, 13.129], [-6.756, 3.129, 13.164], [-9.203, 4.509, 13.78], [-4.299, 4.453, 13.736], [-18.848, 4.472, 13.748], [-13.879, 4.491, 13.87], [-18.752, 1.751, 13.865], [-4.429, 1.727, 13.905], [-14.075, 1.781, 13.948], [-9.164, 1.784, 14.031], [-2.058, 0.445, 14.65], [-2.061, 3.075, 14.673], [-11.575, 3.11, 14.749], [-11.579, 0.481, 14.756], [-16.412, 1.764, 15.454], [-6.769, 1.754, 15.483], [-6.83, 4.479, 15.565], [-16.336, 4.481, 15.555], [-4.435, 3.128, 16.313], [-13.964, 3.132, 16.331], [-18.734, 3.136, 16.298], [-13.962, 0.438, 16.337], [-18.742, 0.422, 16.315], [-4.424, 0.413, 16.337], [-9.192, 3.141, 16.365], [-9.194, 0.428, 16.374], [-2.059, 1.781, 17.124], [-11.578, 1.787, 17.137], [-2.059, 4.476, 17.069], [-11.567, 4.479, 17.136], [-16.34, 3.145, 17.933], [-6.811, 3.139, 17.951], [-16.341, 0.42, 17.94], [-6.809, 0.408, 17.963], [-18.725, 4.472, 18.746], [-9.186, 4.472, 18.8], [-13.956, 1.785, 18.774], [-4.431, 1.774, 18.773], [-18.724, 1.783, 18.74], [-9.188, 1.783, 18.806], [-13.955, 4.477, 18.772], [-4.431, 4.461, 18.773], [-2.053, 0.408, 19.582], [-11.57, 0.42, 19.606], [-2.051, 3.139, 19.594], [-11.571, 3.145, 19.613], [-16.343, 4.479, 20.41], [-6.802, 4.477, 20.477], [-16.333, 1.788, 20.41], [-6.803, 1.782, 20.422]]}}, {"contact_face": "(0001)", "contact_strains_percent": [-2.2, -4.1], "area_angstrom2": 102.6, "formula": "Hf36Pd107S65Zn59", "electron_barrier_eV": 1.49, "hole_barrier_eV": 1.87, "interface_energy_J_per_m2": 1.32, "k_mesh": [6, 2, 1], "largest_force_eV_per_angstrom": 0.074, "relaxation_settled": true, "thickest_mixed_layer_angstrom": 0.0, "contact_atoms": 143, "contact_atoms_over_3.6_angstrom_from_the_semiconductors": 112, "structure_from_the_learned_potential": {"lattice_angstrom": [[0.0, 5.388, 0.0], [-19.049, 0.0, 0.0], [-3.74, -0.541, 45.412]], "species": ["Pd", "Hf", "Pd", "Pd", "Hf", "Pd", "Pd", "Pd", "Hf", "Pd", "Pd", "Pd", "Pd", "Hf", "Pd", "Pd", "Pd", "Pd", "Pd", "Pd", "Pd", "Hf", "Pd", "Pd", "Pd", "Pd", "Pd", "Pd", "Hf", "Hf", "Hf", "S", "S", "Zn", "S", "S", "S", "S", "S", "S", "S", "Zn", "Zn", "S", "Zn", "Zn", "Zn", "Zn", "Zn", "Zn", "Zn", "S", "Zn", "S", "S", "S", "S", "S", "S", "S", "S", "S", "Zn", "Zn", "Zn", "Zn", "Zn", "S", "S", "S", "S", "S", "Zn", "Zn", "Zn", "Zn", "Zn", "S", "S", "S", "S", "S", "Zn", "Zn", "Zn", "Zn", "Zn", "S", "S", "S", "S", "S", "Zn", "Zn", "Zn", "Zn", "Zn", "S", "S", "S", "S", "S", "Zn", "Zn", "Zn", "Zn", "Zn", "S", "S", "S", "S", "S", "Zn", "Zn", "Zn", "Zn", "Zn", "S", "S", "S", "S", "S", "Zn", "Zn", "Zn", "Zn", "Zn", "S", "S", "S", "S", "Zn", "S", "Zn", "Zn", "Zn", "Zn", "Zn", "Zn", "S", "Zn", "S", "Zn", "S", "Zn", "S", "S", "S", "Zn", "S", "S", "Zn", "Zn", "S", "S", "Hf", "Hf", "Hf", "Hf", "Pd", "Pd", "Pd", "Pd", "Pd", "Pd", "Pd", "Pd", "Pd", "Pd", "Pd", "Pd", "Pd", "Pd", "Pd", "Pd", "Pd", "Pd", "Pd", "Pd", "Pd", "Pd", "Pd", "Hf", "Pd", "Hf", "Hf", "Hf", "Hf", "Hf", "Hf", "Hf", "Pd", "Pd", "Pd", "Pd", "Pd", "Pd", "Pd", "Pd", "Pd", "Pd", "Pd", "Pd", "Pd", "Pd", "Pd", "Pd", "Pd", "Pd", "Pd", "Pd", "Pd", "Pd", "Pd", "Pd", "Hf", "Hf", "Hf", "Hf", "Hf", "Hf", "Hf", "Hf", "Pd", "Pd", "Pd", "Pd", "Pd", "Pd", "Pd", "Pd", "Pd", "Pd", "Pd", "Pd", "Pd", "Pd", "Pd", "Pd", "Pd", "Pd", "Pd", "Pd", "Pd", "Pd", "Pd", "Pd", "Hf", "Hf", "Hf", "Hf", "Hf", "Hf", "Hf", "Hf", "Pd", "Pd", "Pd", "Pd", "Pd", "Pd", "Pd", "Pd", "Pd", "Pd", "Pd", "Pd"], "cartesian_positions_angstrom": [[-11.374, 5.279, -15.594], [-6.656, 5.35, -15.613], [-4.311, 4.006, -15.53], [-9.052, 3.984, -15.525], [-11.416, 2.601, -15.531], [-16.132, 2.652, -15.382], [-1.897, 5.331, -15.495], [-18.541, 1.326, -15.452], [-1.915, 2.633, -15.507], [-6.646, 2.65, -15.506], [-4.301, 1.315, -15.488], [-9.08, 1.291, -15.482], [-18.538, 4.012, -15.423], [-16.157, 5.35, -15.355], [-13.729, 3.981, -15.219], [-13.736, 1.323, -15.227], [-7.543, 3.979, -13.322], [-2.806, 4.046, -13.254], [-7.589, 1.298, -13.267], [-2.804, 1.342, -13.202], [-0.334, 2.61, -13.173], [-0.354, 5.382, -13.171], [-16.98, 3.971, -13.076], [-10.088, 2.634, -13.167], [-16.984, 1.294, -13.069], [-14.564, 5.448, -13.026], [-5.178, 5.436, -13.121], [-11.897, 0.471, -13.1], [-13.452, 2.56, -12.432], [-5.576, 2.553, -11.998], [-9.461, 5.434, -11.96], [-11.487, 3.971, -11.558], [-15.253, 3.88, -11.393], [-1.932, 2.692, -11.146], [-19.038, 4.074, -11.116], [-3.933, 4.149, -11.124], [-7.68, 3.773, -11.006], [-13.358, 1.428, -9.859], [-17.119, 1.436, -9.689], [-9.56, 1.199, -9.707], [-5.684, 1.471, -9.597], [-15.308, 5.454, -9.585], [-11.583, 5.383, -9.51], [-1.876, 1.361, -9.317], [-7.506, 5.454, -9.4], [-18.907, 5.523, -9.268], [-3.804, 5.532, -9.264], [-13.395, 2.64, -7.794], [-17.088, 2.658, -7.736], [-9.549, 2.695, -7.689], [-5.715, 2.745, -7.604], [-15.211, 4.073, -7.688], [-1.87, 2.781, -7.487], [-11.469, 3.993, -7.688], [-7.643, 4.039, -7.581], [-3.819, 4.066, -7.51], [-18.991, 4.042, -7.517], [-13.334, 1.364, -5.795], [-9.554, 1.352, -5.773], [-5.739, 1.358, -5.732], [-1.888, 1.342, -5.67], [-17.099, 1.378, -5.741], [-11.465, -0.022, -5.742], [-7.647, 0.015, -5.683], [-3.81, 0.051, -5.642], [0.062, 0.037, -5.663], [-15.229, -0.018, -5.74], [-11.43, 4.041, -3.81], [-7.62, 4.041, -3.81], [-3.81, 4.041, -3.81], [0.0, 4.041, -3.81], [-15.24, 4.041, -3.81], [-9.525, 2.694, -3.81], [-5.715, 2.694, -3.81], [-1.905, 2.694, -3.81], [-17.144, 2.694, -3.81], [-13.335, 2.694, -3.81], [-9.525, 1.347, -1.905], [-5.715, 1.347, -1.905], [-1.905, 1.347, -1.905], [-17.144, 1.347, -1.905], [-13.335, 1.347, -1.905], [-7.62, 0.0, -1.905], [-3.81, 0.0, -1.905], [0.0, 0.0, -1.905], [-15.24, 0.0, -1.905], [-11.43, 0.0, -1.905], [-7.62, 4.041, 0.0], [-3.81, 4.041, 0.0], [0.0, 4.041, 0.0], [-15.24, 4.041, 0.0], [-11.43, 4.041, 0.0], [-5.715, 2.694, 0.0], [-1.905, 2.694, 0.0], [-17.144, 2.694, 0.0], [-13.335, 2.694, 0.0], [-9.525, 2.694, 0.0], [-5.715, 1.347, 1.905], [-1.905, 1.347, 1.905], [-17.144, 1.347, 1.905], [-13.335, 1.347, 1.905], [-9.525, 1.347, 1.905], [-3.81, 0.0, 1.905], [0.0, 0.0, 1.905], [-15.24, 0.0, 1.905], [-11.43, 0.0, 1.905], [-7.62, 0.0, 1.905], [-3.81, 4.041, 3.81], [0.0, 4.041, 3.81], [-15.24, 4.041, 3.81], [-11.43, 4.041, 3.81], [-7.62, 4.041, 3.81], [-1.905, 2.694, 3.81], [-17.144, 2.694, 3.81], [-13.335, 2.694, 3.81], [-9.525, 2.694, 3.81], [-5.715, 2.694, 3.81], [-1.875, 1.333, 5.706], [-17.153, 1.351, 5.733], [-13.313, 1.36, 5.734], [-9.546, 1.396, 5.803], [-5.736, 1.329, 5.692], [0.023, -0.03, 5.732], [-15.239, 0.036, 5.67], [-11.416, -0.006, 5.738], [-7.665, 0.018, 5.7], [-3.798, 0.027, 5.662], [-3.793, 3.963, 7.475], [-15.27, 3.996, 7.512], [-7.657, 4.05, 7.608], [-19.009, 4.04, 7.682], [-5.75, 2.714, 7.56], [-11.426, 4.115, 7.732], [-1.844, 2.675, 7.607], [-13.327, 2.742, 7.63], [-17.163, 2.619, 7.699], [-9.546, 2.713, 7.78], [-3.806, 5.417, 9.228], [-15.24, 5.446, 9.227], [-5.746, 1.28, 9.398], [-7.688, 5.389, 9.478], [-1.844, 1.223, 9.457], [-11.485, 0.192, 9.562], [-13.434, 1.492, 9.571], [-18.908, 5.315, 9.647], [-17.078, 1.397, 9.682], [-9.503, 1.44, 9.846], [-3.91, 3.996, 11.046], [-15.095, 2.027, 11.304], [-7.675, 3.932, 11.334], [-15.197, 4.405, 11.372], [-2.22, 2.345, 11.403], [-5.631, 2.311, 11.438], [-0.08, 3.738, 11.513], [-11.659, 4.559, 11.637], [-8.895, 2.07, 12.409], [-13.534, 4.741, 13.217], [-18.337, 2.143, 13.377], [-4.116, 4.851, 13.389], [-8.755, 4.877, 13.412], [-15.952, 0.738, 13.39], [-6.462, 0.828, 13.475], [-11.13, 0.704, 13.47], [-4.052, 2.115, 13.506], [-1.686, 0.846, 13.518], [-18.362, 4.912, 13.517], [-16.018, 3.425, 13.502], [-13.541, 2.052, 13.493], [-11.002, 3.319, 13.513], [-6.47, 3.494, 13.56], [-1.675, 3.565, 13.594], [-17.526, 3.451, 15.785], [-12.748, 3.44, 15.75], [-17.513, 0.761, 15.778], [-3.231, 3.476, 15.818], [-15.127, 4.784, 15.774], [-8.0, 0.762, 15.773], [-10.359, 2.066, 15.766], [-12.75, 0.731, 15.771], [-0.835, 2.12, 15.832], [-5.604, 4.812, 15.806], [-3.224, 0.774, 15.846], [-15.134, 2.08, 15.812], [-8.019, 3.448, 15.806], [-5.626, 2.11, 15.869], [-10.357, 4.779, 15.867], [-0.841, 4.821, 15.942], [-2.437, 2.11, 18.167], [-16.71, 4.796, 18.125], [-11.946, 2.088, 18.061], [-7.218, 4.794, 18.065], [-0.036, 3.441, 18.204], [-14.332, 0.733, 18.152], [-9.574, 3.42, 18.168], [-4.808, 0.742, 18.194], [-16.737, 2.1, 18.164], [-11.982, 4.783, 18.156], [-7.216, 2.098, 18.172], [-2.452, 4.802, 18.223], [-0.039, 0.78, 18.209], [-14.332, 3.453, 18.145], [-9.571, 0.766, 18.166], [-4.806, 3.468, 18.186], [-17.52, 0.752, 20.534], [-12.762, 3.44, 20.49], [-7.994, 0.748, 20.506], [-3.23, 3.448, 20.553], [-0.852, 2.105, 20.557], [-15.142, 4.791, 20.506], [-10.381, 2.097, 20.497], [-5.614, 4.794, 20.523], [-3.231, 0.758, 20.557], [-17.519, 3.448, 20.535], [-12.76, 0.75, 20.493], [-7.994, 3.447, 20.508], [-0.849, 4.796, 20.581], [-15.141, 2.097, 20.516], [-10.381, 4.79, 20.518], [-5.616, 2.099, 20.544], [-18.32, 2.098, 22.915], [-13.566, 4.79, 22.864], [-8.801, 2.098, 22.854], [-4.036, 4.794, 22.903], [-1.656, 3.435, 22.926], [-15.957, 0.738, 22.874], [-11.193, 3.432, 22.844], [-6.42, 0.74, 22.875], [-4.01, 2.103, 22.909], [-18.303, 4.793, 22.916], [-13.548, 2.099, 22.848], [-8.778, 4.794, 22.855], [-1.655, 0.769, 22.927], [-15.957, 3.46, 22.877], [-11.192, 0.767, 22.846], [-6.419, 3.462, 22.877], [-3.224, 0.756, 25.27], [-17.522, 3.447, 25.286], [-12.766, 0.756, 25.195], [-7.993, 3.448, 25.203], [-0.846, 2.1, 25.298], [-15.155, 4.792, 25.217], [-10.386, 2.101, 25.19], [-5.612, 4.794, 25.244], [-17.525, 0.749, 25.287], [-12.764, 3.442, 25.202], [-7.996, 0.751, 25.208], [-3.223, 3.447, 25.276], [-0.848, 4.793, 25.298], [-15.154, 2.095, 25.207], [-10.385, 4.795, 25.181], [-5.61, 2.099, 25.237], [-2.394, 2.107, 27.682], [-16.734, 4.786, 27.723], [-11.971, 2.099, 27.671], [-7.227, 4.802, 27.643], [-0.028, 3.443, 27.681], [-14.349, 0.74, 27.526], [-9.586, 3.439, 27.508], [-4.802, 0.74, 27.591], [-16.755, 2.094, 27.654], [-12.0, 4.805, 27.529], [-7.22, 2.104, 27.546], [-2.438, 4.802, 27.632], [-0.027, 0.766, 27.685], [-14.342, 3.451, 27.516], [-9.582, 0.785, 27.522], [-4.797, 3.462, 27.594]]}, "structure_relaxed_in_r2scan": {"lattice_angstrom": [[0.0, 5.388, 0.0], [-19.049, 0.0, 0.0], [-3.732, -0.573, 45.428]], "species": ["Pd", "Hf", "Pd", "Pd", "Hf", "Pd", "Pd", "Pd", "Hf", "Pd", "Pd", "Pd", "Pd", "Hf", "Pd", "Pd", "Pd", "Pd", "Pd", "Pd", "Pd", "Hf", "Pd", "Pd", "Pd", "Pd", "Pd", "Pd", "Hf", "Hf", "Hf", "S", "S", "Zn", "S", "S", "S", "S", "S", "S", "S", "Zn", "Zn", "S", "Zn", "Zn", "Zn", "Zn", "Zn", "Zn", "Zn", "S", "Zn", "S", "S", "S", "S", "S", "S", "S", "S", "S", "Zn", "Zn", "Zn", "Zn", "Zn", "S", "S", "S", "S", "S", "Zn", "Zn", "Zn", "Zn", "Zn", "S", "S", "S", "S", "S", "Zn", "Zn", "Zn", "Zn", "Zn", "S", "S", "S", "S", "S", "Zn", "Zn", "Zn", "Zn", "Zn", "S", "S", "S", "S", "S", "Zn", "Zn", "Zn", "Zn", "Zn", "S", "S", "S", "S", "S", "Zn", "Zn", "Zn", "Zn", "Zn", "S", "S", "S", "S", "S", "Zn", "Zn", "Zn", "Zn", "Zn", "S", "S", "S", "S", "Zn", "S", "Zn", "Zn", "Zn", "Zn", "Zn", "Zn", "S", "Zn", "S", "Zn", "S", "Zn", "S", "S", "S", "Zn", "S", "S", "Zn", "Zn", "S", "S", "Hf", "Hf", "Hf", "Hf", "Pd", "Pd", "Pd", "Pd", "Pd", "Pd", "Pd", "Pd", "Pd", "Pd", "Pd", "Pd", "Pd", "Pd", "Pd", "Pd", "Pd", "Pd", "Pd", "Pd", "Pd", "Pd", "Pd", "Hf", "Pd", "Hf", "Hf", "Hf", "Hf", "Hf", "Hf", "Hf", "Pd", "Pd", "Pd", "Pd", "Pd", "Pd", "Pd", "Pd", "Pd", "Pd", "Pd", "Pd", "Pd", "Pd", "Pd", "Pd", "Pd", "Pd", "Pd", "Pd", "Pd", "Pd", "Pd", "Pd", "Hf", "Hf", "Hf", "Hf", "Hf", "Hf", "Hf", "Hf", "Pd", "Pd", "Pd", "Pd", "Pd", "Pd", "Pd", "Pd", "Pd", "Pd", "Pd", "Pd", "Pd", "Pd", "Pd", "Pd", "Pd", "Pd", "Pd", "Pd", "Pd", "Pd", "Pd", "Pd", "Hf", "Hf", "Hf", "Hf", "Hf", "Hf", "Hf", "Hf", "Pd", "Pd", "Pd", "Pd", "Pd", "Pd", "Pd", "Pd", "Pd", "Pd", "Pd", "Pd"], "cartesian_positions_angstrom": [[-11.392, 5.323, -15.59], [-6.668, 5.378, -15.592], [-4.314, 4.026, -15.531], [-9.065, 4.025, -15.513], [-11.422, 2.652, -15.556], [-16.144, 2.682, -15.403], [-1.892, 5.36, -15.503], [-18.549, 1.345, -15.481], [-1.927, 2.664, -15.504], [-6.652, 2.681, -15.523], [-4.318, 1.343, -15.51], [-9.101, 1.324, -15.5], [-18.535, 4.04, -15.448], [-16.152, 5.373, -15.366], [-13.743, 4.003, -15.255], [-13.754, 1.344, -15.235], [-7.55, 3.982, -13.3], [-2.835, 4.111, -13.246], [-7.608, 1.321, -13.304], [-2.822, 1.393, -13.23], [-0.335, 2.641, -13.216], [-0.391, 5.411, -13.164], [-16.986, 3.968, -13.081], [-10.113, 2.629, -13.191], [-17.011, 1.298, -13.121], [-14.578, 5.442, -13.042], [-5.19, 5.491, -13.132], [-11.898, 0.464, -13.094], [-13.416, 2.62, -12.559], [-5.638, 2.528, -11.954], [-9.426, 5.438, -11.96], [-11.451, 3.947, -11.58], [-15.234, 3.852, -11.419], [-1.91, 2.659, -11.201], [-19.009, 4.07, -11.134], [-3.944, 4.116, -11.126], [-7.694, 3.754, -10.927], [-13.347, 1.388, -9.826], [-17.108, 1.414, -9.656], [-9.55, 1.205, -9.675], [-5.685, 1.44, -9.553], [-15.285, 5.431, -9.599], [-11.57, 5.366, -9.522], [-1.873, 1.363, -9.323], [-7.511, 5.436, -9.362], [-18.912, 5.508, -9.292], [-3.79, 5.508, -9.287], [-13.387, 2.614, -7.804], [-17.081, 2.648, -7.728], [-9.547, 2.681, -7.693], [-5.711, 2.739, -7.594], [-15.205, 4.054, -7.68], [-1.865, 2.775, -7.495], [-11.463, 3.981, -7.684], [-7.64, 4.024, -7.541], [-3.813, 4.057, -7.504], [-18.99, 4.033, -7.517], [-13.329, 1.358, -5.783], [-9.556, 1.347, -5.761], [-5.733, 1.352, -5.717], [-1.885, 1.339, -5.666], [-17.098, 1.369, -5.728], [-11.466, -0.03, -5.753], [-7.648, 0.022, -5.674], [-3.807, 0.048, -5.648], [0.064, 0.032, -5.674], [-15.223, -0.023, -5.749], [-11.43, 4.041, -3.81], [-7.62, 4.041, -3.81], [-3.81, 4.041, -3.81], [0.0, 4.041, -3.81], [-15.24, 4.041, -3.81], [-9.525, 2.694, -3.81], [-5.715, 2.694, -3.81], [-1.905, 2.694, -3.81], [-17.144, 2.694, -3.81], [-13.335, 2.694, -3.81], [-9.525, 1.347, -1.905], [-5.715, 1.347, -1.905], [-1.905, 1.347, -1.905], [-17.144, 1.347, -1.905], [-13.335, 1.347, -1.905], [-7.62, 0.0, -1.905], [-3.81, 0.0, -1.905], [0.0, 0.0, -1.905], [-15.24, 0.0, -1.905], [-11.43, 0.0, -1.905], [-7.62, 4.041, 0.0], [-3.81, 4.041, 0.0], [0.0, 4.041, 0.0], [-15.24, 4.041, 0.0], [-11.43, 4.041, 0.0], [-5.715, 2.694, 0.0], [-1.905, 2.694, 0.0], [-17.144, 2.694, 0.0], [-13.335, 2.694, 0.0], [-9.525, 2.694, 0.0], [-5.715, 1.347, 1.905], [-1.905, 1.347, 1.905], [-17.144, 1.347, 1.905], [-13.335, 1.347, 1.905], [-9.525, 1.347, 1.905], [-3.81, 0.0, 1.905], [0.0, 0.0, 1.905], [-15.24, 0.0, 1.905], [-11.43, 0.0, 1.905], [-7.62, 0.0, 1.905], [-3.81, 4.041, 3.81], [0.0, 4.041, 3.81], [-15.24, 4.041, 3.81], [-11.43, 4.041, 3.81], [-7.62, 4.041, 3.81], [-1.905, 2.694, 3.81], [-17.144, 2.694, 3.81], [-13.335, 2.694, 3.81], [-9.525, 2.694, 3.81], [-5.715, 2.694, 3.81], [-1.883, 1.334, 5.702], [-17.159, 1.35, 5.72], [-13.32, 1.362, 5.728], [-9.553, 1.398, 5.795], [-5.738, 1.332, 5.685], [0.017, -0.029, 5.737], [-15.245, 0.037, 5.678], [-11.421, -0.005, 5.743], [-7.671, 0.026, 5.696], [-3.806, 0.03, 5.666], [-3.804, 3.971, 7.472], [-15.29, 3.998, 7.507], [-7.662, 4.048, 7.58], [-19.033, 4.032, 7.667], [-5.757, 2.718, 7.565], [-11.433, 4.115, 7.725], [-1.862, 2.68, 7.611], [-13.341, 2.757, 7.629], [-17.182, 2.611, 7.703], [-9.55, 2.712, 7.793], [-3.836, 5.421, 9.243], [-15.29, 5.444, 9.243], [-5.764, 1.298, 9.393], [-7.697, 5.383, 9.463], [-1.873, 1.231, 9.45], [-11.479, 0.199, 9.568], [-13.449, 1.466, 9.529], [-18.947, 5.314, 9.639], [-17.13, 1.383, 9.661], [-9.509, 1.446, 9.821], [-3.937, 3.995, 11.031], [-14.922, 2.039, 11.395], [-7.71, 3.94, 11.285], [-15.164, 4.385, 11.338], [-2.281, 2.335, 11.408], [-5.674, 2.332, 11.46], [-0.133, 3.748, 11.53], [-11.638, 4.597, 11.661], [-8.849, 2.066, 12.442], [-13.532, 4.748, 13.216], [-18.31, 2.15, 13.361], [-4.118, 4.827, 13.384], [-8.742, 4.833, 13.442], [-15.947, 0.744, 13.424], [-6.469, 0.798, 13.454], [-11.102, 0.701, 13.49], [-4.05, 2.086, 13.508], [-1.669, 0.808, 13.504], [-18.345, 4.897, 13.511], [-15.991, 3.438, 13.521], [-13.523, 2.046, 13.564], [-11.008, 3.32, 13.527], [-6.46, 3.46, 13.61], [-1.664, 3.534, 13.572], [-17.523, 3.46, 15.785], [-12.747, 3.451, 15.775], [-17.519, 0.769, 15.778], [-3.229, 3.478, 15.813], [-15.119, 4.791, 15.796], [-8.0, 0.774, 15.786], [-10.359, 2.071, 15.794], [-12.743, 0.727, 15.812], [-0.832, 2.123, 15.817], [-5.595, 4.825, 15.822], [-3.216, 0.774, 15.851], [-15.129, 2.084, 15.811], [-8.022, 3.452, 15.842], [-5.636, 2.104, 15.83], [-10.348, 4.78, 15.833], [-0.839, 4.828, 15.902], [-2.433, 2.114, 18.175], [-16.694, 4.802, 18.134], [-11.933, 2.095, 18.096], [-7.206, 4.8, 18.078], [-0.026, 3.439, 18.19], [-14.319, 0.734, 18.169], [-9.565, 3.421, 18.184], [-4.789, 0.738, 18.197], [-16.738, 2.105, 18.161], [-11.979, 4.786, 18.169], [-7.207, 2.101, 18.181], [-2.446, 4.802, 18.21], [-0.028, 0.785, 18.193], [-14.319, 3.46, 18.162], [-9.558, 0.768, 18.172], [-4.791, 3.471, 18.178], [-17.521, 0.755, 20.531], [-12.759, 3.445, 20.507], [-7.991, 0.752, 20.515], [-3.226, 3.452, 20.553], [-0.85, 2.106, 20.544], [-15.143, 4.794, 20.517], [-10.379, 2.098, 20.514], [-5.61, 4.796, 20.527], [-3.226, 0.759, 20.557], [-17.52, 3.45, 20.529], [-12.758, 0.752, 20.51], [-7.99, 3.451, 20.516], [-0.848, 4.8, 20.56], [-15.135, 2.101, 20.51], [-10.375, 4.793, 20.505], [-5.615, 2.105, 20.524], [-18.319, 2.102, 22.92], [-13.566, 4.794, 22.88], [-8.8, 2.102, 22.866], [-4.037, 4.798, 22.909], [-1.658, 3.432, 22.919], [-15.962, 0.735, 22.879], [-11.197, 3.43, 22.854], [-6.423, 0.738, 22.875], [-4.004, 2.104, 22.904], [-18.3, 4.795, 22.909], [-13.545, 2.101, 22.857], [-8.773, 4.796, 22.858], [-1.658, 0.774, 22.919], [-15.962, 3.465, 22.877], [-11.196, 0.774, 22.854], [-6.423, 3.47, 22.876], [-3.221, 0.757, 25.266], [-17.519, 3.449, 25.275], [-12.765, 0.758, 25.206], [-7.993, 3.451, 25.212], [-0.842, 2.101, 25.29], [-15.152, 4.792, 25.222], [-10.387, 2.103, 25.199], [-5.611, 4.796, 25.248], [-17.521, 0.75, 25.278], [-12.764, 3.445, 25.211], [-7.996, 0.753, 25.208], [-3.22, 3.449, 25.266], [-0.841, 4.795, 25.308], [-15.147, 2.099, 25.224], [-10.385, 4.799, 25.2], [-5.61, 2.103, 25.243], [-2.396, 2.106, 27.675], [-16.727, 4.787, 27.724], [-11.973, 2.103, 27.664], [-7.221, 4.797, 27.642], [-0.018, 3.434, 27.671], [-14.341, 0.738, 27.532], [-9.576, 3.431, 27.524], [-4.794, 0.734, 27.59], [-16.756, 2.091, 27.646], [-11.995, 4.799, 27.537], [-7.217, 2.103, 27.546], [-2.438, 4.797, 27.625], [-0.02, 0.765, 27.679], [-14.335, 3.459, 27.534], [-9.576, 0.781, 27.526], [-4.788, 3.464, 27.594]]}}], "notes_on_the_results": {"notes": ["in cell 2 the two interfaces together are rich in the semiconductor's anions, as the search could choose among a face's endings and add atoms; a real contact with fewer to draw on could have another barrier", "the search could add or remove atoms at the chemical potentials given, as if from a reservoir, and the interface energy includes what that gained; had the two crystals been their only source, with pure elements left over, the same cells would give 1.60 J/m², or less if those elements reacted in turn", "the calculated gap is 0.2 to 0.4 eV narrower than the measured one"]}, "run_times": ["structure search with the learned potential PET-MAD, 2 runs (208 to 267 atoms): 835 to 1,077 s each on 16 vCPUs (Intel Xeon).", "r²SCAN relaxation in our DFT code, 2 runs (208 to 267 atoms): 416 to 1,157 s each on 60 vCPUs (Intel Xeon).", "r²SCAN single point in our DFT code (208 atoms): 1,273 s on 60 vCPUs (AMD EPYC).", "r²SCAN single point in our DFT code (267 atoms): 676 s on 60 vCPUs (Intel Xeon)."]}